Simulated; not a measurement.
{"property": "energy of a planar fault", "host": "ZnS", "host_structure": "wurtzite", "fault": "prismatic stacking fault on (1 1 -2 0), with a shift of 1/2[1 -1 0 1]", "series": ["The prismatic stacking fault on (1 1 -2 0), with a shift of 1/2[1 -1 0 1] in wurtzite crystals", "Planar faults in wurtzite ZnS"], "definition": "The energy is the excess over the perfect crystal, for each unit of the fault's area.", "method": "r²SCAN, with plane waves and PAW, in a periodic cell of 64 atoms with no vacuum, and one fault in its 31 Å. The learned potential PET-MAD relaxed 4 shaken starts, and 4 in cells doubled in the plane. r²SCAN relaxed the ideal structure, the potential's lowest and a shake of the best, with the atoms and the cell's third vector free. No atom was added or removed. The plane waves faded out smoothly about a cutoff of 360 eV, with Gaussian smearing of 0.01 eV, and energies are taken to zero width. It was relaxed on 5×4×1 (generalised) k-points, and its energy is on 8×7×1 (generalised). The DFT code's search for lower electronic states ran on each final structure, and included magnetic ones. HSE06, PBEsol and LDA repeated it as single points on r²SCAN's structures, at 300, 300 and 300 eV. The structures were scaled by 0.994 for PBEsol and 0.983 for LDA, which brings the pure host to that functional's own volume. HSE06 took the coarser mesh, and its energies add r²SCAN's change from that to the finer one. TASK gave band edges alone. There is no spin–orbit coupling, and no vibration or temperature. Neighbours are listed out to 2.85 Å, or to 1.22 times the nearest one's distance if that is more.", "known_errors": "Boundaries of this sort haven't been checked against measurements. Cells half as long again moved 14 faults' energies by 1.2 mJ/m² (0.5%) on average, and at most by 9 (2.5%). A search with about three times the starts changed none of 19 boundaries drawn at random.", "fault_energy_mJ_per_m2": {"r2SCAN": 392, "HSE06": 364, "PBEsol": 370, "LDA": 418}, "agreement": "The methods agree on the sign. They span 54, or 14% of their mean size.", "band_edges": {"about": "These are one-electron levels of the repeated cell, with no exciton. Each shift is from the perfect crystal's edge, aligned by the atoms' potentials midway between faults, and a narrowing over the gap means that the bands overlap. r²SCAN looked for the edges at the crystal's valleys and along lines of the plane's zone, and the other functionals took its best k-points, which are in the cell's first two reciprocal vectors. A share is a level's within 4 Å of a fault's middle, where 25% of the atoms lie. A level that the fault binds weakly or repels depends on the faults' spacing. A shift away from the gap comes from the repetition, and a lone fault has none. Against 12 measured falls of an exciton's energy at stacking faults, HSE06's narrowing had a median error of 23% (0.03 eV). It was within 15% for six of seven faults in 4H-SiC and 78% too large for the (4,1) fault, and 31 to 52% too small in GaN, ZnO and GaAs. Other boundaries' levels weren't checked. Cells half as long again moved five narrowings by 0.02 eV (14%) on average, and more than doubled 3C-SiC's, which is polar.", "HSE06": {"perfect_gap_eV": 3.443, "narrowing_eV": 0.054, "last_filled_level": {"shift_eV": 0.059, "share_near_a_fault": 0.56, "k_in_the_plane": [0.0, 0.0]}, "first_empty_level": {"shift_eV": 0.005, "share_near_a_fault": 0.24, "k_in_the_plane": [0.0, 0.0]}}, "r2SCAN": {"perfect_gap_eV": 2.784, "narrowing_eV": 0.052, "last_filled_level": {"shift_eV": 0.056, "share_near_a_fault": 0.55, "k_in_the_plane": [0.0, 0.0]}, "first_empty_level": {"shift_eV": 0.003, "share_near_a_fault": 0.25, "k_in_the_plane": [0.0, 0.0]}}, "TASK": {"perfect_gap_eV": 4.0, "narrowing_eV": 0.056, "last_filled_level": {"shift_eV": 0.066, "share_near_a_fault": 0.58, "k_in_the_plane": [0.0, 0.0]}, "first_empty_level": {"shift_eV": 0.01, "share_near_a_fault": 0.23, "k_in_the_plane": [0.0, 0.0]}}, "agreement_on_the_narrowing": "The methods agree on the sign. They span 0.004, or 7% of their mean size."}, "at_the_fault_r2SCAN": {"energy_for_each_cell_of_the_plane_meV": 1006.4, "area_of_that_cell_ang2": 41.19, "on_the_coarser_mesh_mJ_per_m2": 391, "expansion_along_the_normal_ang": 0.255, "nearest_inequivalent_atoms": [{"element": "Zn", "height_ang": -1.16, "neighbours_ang": "1 S at 2.312, 1 S at 2.327, 1 S at 2.377, 1 S at 2.383", "bader_charge_e": 0.98}, {"element": "S", "height_ang": 1.07, "neighbours_ang": "1 Zn at 2.306, 1 Zn at 2.327, 1 Zn at 2.377, 1 Zn at 2.383", "bader_charge_e": -0.98}, {"element": "Zn", "height_ang": 1.12, "neighbours_ang": "1 S at 2.312, 1 S at 2.327, 1 S at 2.377, 1 S at 2.383", "bader_charge_e": 0.98}, {"element": "S", "height_ang": 2.96, "neighbours_ang": "1 Zn at 2.312, 2 Zn at 2.325, 1 Zn at 2.335", "bader_charge_e": -0.97}, {"element": "Zn", "height_ang": 2.97, "neighbours_ang": "1 S at 2.306, 2 S at 2.325, 1 S at 2.342", "bader_charge_e": 0.98}, {"element": "S", "height_ang": 4.86, "neighbours_ang": "2 Zn at 2.332, 1 Zn at 2.336, 1 Zn at 2.342", "bader_charge_e": -0.98}, {"element": "Zn", "height_ang": 4.87, "neighbours_ang": "2 S at 2.333, 2 S at 2.337", "bader_charge_e": 0.98}]}, "starts_on_the_coarser_mesh_r2SCAN": [{"start": "the ideal structure", "atoms": 64, "energy_mJ_per_m2": 391, "sideways_move_from_the_ideal_ang": 0.0, "ended": "as the one given"}, {"start": "the potential's lowest", "atoms": 64, "energy_mJ_per_m2": 391, "sideways_move_from_the_ideal_ang": 0.0}, {"start": "a shake of the best", "atoms": 64, "energy_mJ_per_m2": 391, "sideways_move_from_the_ideal_ang": 0.0}], "perfect_crystal_r2SCAN": {"space_group": "P6_3mc (186)", "unstrained_cell_to_which_the_indices_refer": {"a_ang": 3.807, "b_ang": 3.807, "c_ang": 6.246, "alpha": 90.0, "beta": 90.0, "gamma": 120.0}, "bulk_modulus_at_fixed_shape_and_sites_GPa": 78, "unstrained_gap_eV": 2.78, "atoms": [{"element": "Zn", "neighbours_ang": "4 S at 2.335", "bader_charge_e": 0.98}, {"element": "S", "neighbours_ang": "4 Zn at 2.335", "bader_charge_e": -0.98}]}, "structure_r2SCAN": {"space_group": "Iba2 (45)", "cell_ang": [[6.246, 0.0, 0.0], [0.0, 6.594, 0.0], [-3.123, -3.297, 30.711]], "atoms_ang": ["Zn -0.011 1.099 0.840", "Zn 3.112 5.495 0.840", "S 3.897 1.099 0.840", "S 0.774 5.494 0.840", "Zn -0.011 4.395 2.744", "Zn 3.112 2.199 2.744", "S 3.897 4.397 2.744", "S 0.774 2.197 2.744", "Zn -0.011 1.097 4.647", "Zn 3.112 5.497 4.647", "S 3.897 1.101 4.647", "S 0.774 5.493 4.647", "Zn -0.011 4.392 6.550", "Zn 3.112 2.202 6.550", "S 3.897 4.400 6.551", "S 0.774 2.194 6.551", "Zn -0.011 1.090 8.453", "Zn 3.112 5.503 8.453", "S 3.897 1.108 8.457", "S 0.774 5.485 8.457", "Zn -0.013 4.370 10.353", "Zn 3.110 2.224 10.353", "S 3.897 4.419 10.362", "S 0.774 2.175 10.362", "Zn -0.017 1.045 12.255", "Zn 3.106 -1.045 12.255", "S 3.905 1.137 12.261", "S 0.782 -1.137 12.261", "Zn 0.000 4.304 14.105", "Zn 3.123 2.290 14.105", "S 3.930 4.525 14.151", "S 0.807 2.068 14.151", "Zn 3.123 4.304 16.382", "Zn 0.000 2.290 16.382", "S 0.807 4.525 16.337", "S 3.930 2.068 16.337", "Zn 3.106 1.045 18.232", "Zn -0.017 -1.045 18.232", "S 0.782 1.137 18.227", "S 3.905 -1.137 18.227", "Zn 3.110 4.370 20.134", "Zn -0.013 2.224 20.134", "S 0.774 4.419 20.126", "S 3.897 2.175 20.126", "Zn 3.112 1.090 22.035", "Zn -0.011 -1.090 22.035", "S 0.774 1.108 22.031", "S 3.897 -1.108 22.031", "Zn 3.112 -2.202 23.937", "Zn -0.011 2.202 23.937", "S 0.774 -2.194 23.936", "S -2.349 2.194 23.936", "Zn 3.112 1.097 25.841", "Zn -0.011 -1.097 25.841", "S 0.774 1.101 25.840", "S -2.349 -1.101 25.840", "Zn 3.112 -2.199 27.744", "Zn -0.011 2.199 27.744", "S 0.774 -2.197 27.744", "S -2.349 2.197 27.744", "Zn 3.112 1.099 29.648", "Zn -0.011 -1.099 29.648", "S 0.774 1.099 29.647", "S -2.349 -1.099 29.647"]}, "run_times": ["r²SCAN relaxation of the perfect crystal, in the DFT code (4 atoms): 10 s on 8 vCPUs (AMD EPYC).", "a search of a boundary's structures on the learned potential PET-MAD (64 atoms): 41 s on 16 vCPUs (Intel Xeon).", "r²SCAN relaxation of a fault, with single points of it and of the perfect crystal, in the DFT code (64 atoms): 638 s on 16 vCPUs (Intel Xeon).", "HSE06 single points on r²SCAN's structures, in the DFT code (64 atoms): 380 s on 16 vCPUs (AMD EPYC).", "PBEsol search for the perfect crystal's volume, in the DFT code (4 atoms): 4 s on 8 vCPUs (AMD EPYC).", "PBEsol single points on r²SCAN's structures, in the DFT code (64 atoms): 87 s on 16 vCPUs (AMD EPYC).", "LDA search for the perfect crystal's volume, in the DFT code (4 atoms): 4 s on 8 vCPUs (AMD EPYC).", "LDA single points on r²SCAN's structures, in the DFT code (64 atoms): 291 s on 16 vCPUs (Intel Xeon).", "TASK single points on r²SCAN's structures, in the DFT code (64 atoms): 594 s on 16 vCPUs (AMD EPYC 9755)."]}